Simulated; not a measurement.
{"film": "amorphous In–Ga–Zn oxide (In:Ga:Zn = 3:2:1)", "defect": "one H in an oxygen vacancy", "method": "Plane-wave PAW DFT in VASP 6.6.1, with the potentials In_d, Ga_d_GW, Zn, O and H, at 450 eV, in a periodic amorphous cell of about 72 metal atoms, made self-consistent at the one k-point (¼, ¼, ¼). Each run begins with a rough one in PBEsol, which in a charged cell gives a BRMIX warning, as it starts from neutral atoms. Every run is a single point at a structure that r²SCAN relaxed in our DFT code, in a cell that a learned potential had quenched. A defect's structure is a minimum from a search about one site. It needn't be the lowest there, nor its charge the stable one. The cell has one defect for about 100 O, and a uniform background cancels any charge. Its O are matched to the perfect film's by the least movement, which also names any vacant site, and a distance from the defect is from the nearest of that site and its H. r²SCAN and LAK are meta-GGAs, and HSE06 is a screened hybrid. A shift is a core electron's binding energy, as XPS sees it, less its element's mean in the perfect cell. An initial-state shift has no hole, and is that of the depth of r²SCAN's 1s level, for the metals too. A shift with the hole comes from the cost in total energy of taking an electron from one atom's O 1s, In 3d, Ga 2p or Zn 2p shell and out of the cell, while the valence electrons relax, without spin, and the atoms and the other core electrons are held. That cost less the 1s level's depth is set against its mean over eight O, or two atoms of that metal, drawn at random from the perfect cell, and the difference is added to the initial-state shift. A defect's cell is aligned with the perfect one on the levels of the half of the atoms that lie furthest from the defect. The atoms described are any hydroxyl's O, the nearest metal to any H on metal and, where electrons are trapped, the nearby metal or pair of metals whose spheres gain most s electrons in r²SCAN. Beside an H, those must also match the metals that hold the electrons in our DFT code. If that leaves no O or no metal, the most changed one is added, which is that within 4 Å whose 1s level the defect moves most, up or down. In, Ga and Zn count as bonded to O within 2.65, 2.35 and 2.5 Å, and to H within 2.45, 2.2 and 2.25, and H to O within 1.3.", "film's_making": "The film is modelled by 8 cubic, periodic and stoichiometric cells of 174 atoms, with no surface and no hydrogen of their own. A learned potential cooled each from a melt, at 10 K/ps from 1,900 to 700 K, at no pressure. r²SCAN relaxed the cells to zero pressure, though a cube keeps a shear stress of about 1 GPa, and aged them: it put a vacancy (neutral, and +2) or a proton at each O, or a hydride beside each metal atom, relaxed, undid that and relaxed again, and kept any form that was over 0.04 eV lower with no O–O or metal–metal bond. A wider search can still find lower ones. A sputtered or ALD film isn't made so, and its structure may differ.", "known_errors": "An initial-state shift can have the wrong sign beside a defect: in our first 450 or so defects, r²SCAN's hole added 0.4 to 1.0 eV at a hydroxyl, and took 0.3 to 1.0 eV from a metal with trapped electrons, 0.2 ± 0.1 from a hydride's metal and 0.1 ± 0.2 from an O beside a vacancy. Beside a charged defect that was alone, with no free carriers, the shifts would be roughly 0.2 eV higher for each positive charge and lower for each negative one, which can be 100% of them, and that isn't added. The few drawn atoms leave the zero of the shifts with a hole unsure by about 0.04 eV, or 8% of a shift of 0.5 eV. In five defects' cells, a cutoff of 600 eV or four k-points moved r²SCAN's shifts by at most 0.01 eV, or 2% of their mean size. Between gases, such shifts were within about 5% of those of PySCF with all electrons, though each metal had only two or three gases. No larger cell was tried, and no second code has repeated a film.", "lab_check": "Against hydroxyls' measured O 1s shifts in eight crystalline hydroxides and oxyhydroxides, r²SCAN's were 14% (0.16 eV) off on average, mostly too small, which passes our bar of 25%. LAK's and HSE06's were 12% off. In amorphous InGaZnO₄, ZnGa₂O₄ and ZnAl₂O₄, seven separations of O 1s from a metal's line, less the same in that metal's own oxide, were 92% (0.23 eV) off in r²SCAN, which misses that bar, though the sources themselves scatter by 0.1 to 0.3 eV. The shifts of metal–metal bonds in GaSe and InSe had the right sign and were 33% too small, but are too few for a test. No shift at a vacancy or a hydride was checked.", "series": "XPS shifts: single H atoms in oxygen vacancies in amorphous In–Ga–Zn oxide (In:Ga:Zn = 3:2:1)", "cell": {"name": "cell 2, site 113", "atoms_with_no_defect": "In36 Ga24 Zn12 O102", "side_Å": 13.08, "film's_density_g/cm³": 6.15}, "charge": "+1", "hydrogen_is": "H on metal", "metals_about_the_vacant_site_in_the_perfect_film": "In2Ga2", "atoms_within_4_Å_of_the_defect_or_described_below,_by_their_numbers_in_this_cell,_xyz_in_Å": "the vacant site: 0.33 0.31 0.06; H 173: 0.00 0.00 0.00; In 19: -1.57 0.58 -0.66; In 2: 1.32 -0.78 1.80; Ga 48: 0.44 2.32 1.11; Ga 47: 2.40 0.66 -1.04; O 114: 0.13 0.92 2.37; O 90: 2.11 1.89 0.43; In 14: 0.01 -2.08 -1.50; O 146: 0.55 -2.46 0.53; O 107: 1.49 -0.67 -2.08; O 165: 2.84 -0.64 0.34; O 134: -0.76 2.79 -0.19; O 110: -1.85 -1.20 -1.98; O 98: -2.67 0.63 1.22; O 136: -0.82 1.15 -2.66; O 147: 1.70 1.96 -2.27; Ga 53: -1.06 -2.78 1.57; O 125: -2.45 -2.23 0.59; O 104: -0.56 -1.61 2.92; Ga 59: 0.92 0.53 -3.41; In 4: -1.79 0.27 3.10; In 27: -0.34 3.13 -2.44; Ga 56: 3.49 1.85 1.64; O 106: -3.44 1.19 -1.28; O 123: 2.76 0.92 3.06", "atoms": [{"line": "O 1s of atom 90", "is": "the most changed O within 4 Å", "neighbours_(and_how_many_O_each_metal_has)": "Ga at 1.83 Å (4 O), Ga at 1.85 Å (4 O), Ga at 1.95 Å (5 O)", "from_the_defect_Å": 2.42, "in_the_perfect_film": "Ga at 1.80 Å (4 O), Ga at 1.88 Å (5 O), Ga at 1.96 Å (6 O)", "moved_from_there_Å": 0.21, "initial-state_shift_in_r²SCAN_eV": 0.81, "of_which_the_change_from_the_perfect_film_eV": 0.59, "shift_with_the_hole_eV": {"r²SCAN": 1.15, "LAK": 1.18, "HSE06": 1.19}}, {"line": "In 3d of atom 19", "is": "the nearest metal to an H on metal", "neighbours": "O at 2.06, 2.17, 2.22, 2.24 and 2.40 Å; H at 1.80 Å; nearest metal Ga at 3.20 Å", "from_the_defect_Å": 1.8, "in_the_perfect_film": "O at 2.06, 2.09, 2.16, 2.20, 2.21 and 2.41 Å; nearest metal Ga at 3.05 Å", "moved_from_there_Å": 0.03, "initial-state_shift_in_r²SCAN_eV": 0.13, "of_which_the_change_from_the_perfect_film_eV": 0.26, "shift_with_the_hole_eV": {"r²SCAN": 0.0, "LAK": 0.0, "HSE06": -0.03}}], "other_atoms_within_4_Å": {"columns": "the atom (and its neighbours), its distance from the defect in Å, its initial-state shift in r²SCAN, and the change in that from the perfect film, in eV", "rows": ["In 2 (6 O and 1 H, was 6 O) 2.27 0.65 0.49", "Ga 48 (4 O, was 5 O) 2.28 0.86 0.41", "Ga 47 (5 O, was 6 O) 2.37 -0.17 0.31", "O 114 (In2GaZn) 2.40 0.72 0.46", "In 14 (5 O) 2.56 0.28 -0.02", "O 146 (In3Ga) 2.57 0.75 0.09", "O 107 (InGa2) 2.62 0.03 0.17", "O 165 (InGa2) 2.70 0.23 0.36", "O 134 (In2GaZn) 2.73 0.73 0.33", "O 110 (In3Ga) 2.97 0.15 -0.05", "O 98 (In3Zn) 3.00 0.16 0.01", "O 136 (In3Ga) 3.01 0.13 0.06", "O 147 (InGa2Zn) 3.17 -0.46 0.13", "Ga 53 (4 O) 3.36 0.16 0.10", "O 125 (Ga2Zn) 3.37 -0.33 0.04", "O 104 (In3Ga) 3.38 0.39 0.09", "Ga 59 (5 O) 3.53 -0.15 0.02", "In 4 (6 O) 3.59 0.29 0.10", "In 27 (6 O) 3.83 -0.22 0.10", "Ga 56 (4 O) 3.86 0.63 0.34", "O 106 (In4) 3.86 -0.15 -0.01", "O 123 (In2GaZn, was InGaZn) 3.91 0.74 0.35"]}, "initial-state_shifts_in_r²SCAN_of_the_cell's_101_O": {"mean_change_from_the_perfect_film_of_the_14_within_4_Å_eV": 0.19, "greatest_eV": {"here": 0.94, "at_the_same_sites_in_the_perfect_film": 0.97}, "number_over_+0.8_eV": {"here": 4, "at_the_same_sites_in_the_perfect_film": 3}}, "rough_addition_to_the_shifts_beside_the_defect_if_it_were_alone,_with_no_background_or_free_carriers,_as_a_point_charge_in_the_film's_calculated_static_permittivity_eV": 0.18, "mean_seconds_for_one_hole_on_16_vCPUs,_with_the_last_two_starting_from_r²SCAN's_orbitals": {"the start in PBEsol": 242, "r²SCAN": 409, "LAK": 512, "HSE06": 2708}, "run_times": ["r²SCAN ground state, with core levels and field gradients, in VASP, 2 runs (174 atoms): 671 to 754 s each on 16 vCPUs (AMD EPYC, Intel Xeon).", "single points with a core hole in r²SCAN, then LAK, then HSE06, in VASP, 2 runs (174 atoms): 3,540 to 4,202 s each on 16 vCPUs (AMD EPYC, Intel Xeon).", "LAK ground state, with core levels and field gradients, in VASP (174 atoms): 757 s on 16 vCPUs (Intel Xeon).", "HSE06 ground state, with core levels and field gradients, in VASP (174 atoms): 2,778 s on 16 vCPUs (AMD EPYC)."]}